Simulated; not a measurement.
{"formula": "K2Ag2ThTe4", "space_group": "C2/m", "property": "effective masses", "method": {"name": "r²SCAN+rVV10 without spin–orbit coupling or phonons, as the bare bands' conductivity masses, averaged over each edge's carriers at 300 K", "program": "The DFT code and BoltzTraP2 26.3.1", "known_error": "We have no test on the bands of thorium, whose masses depend strongly on the functional."}, "notes": ["A carrier's mass is the harmonic mean over directions.", "The distance to the next band is the least at one k-point, among the states within 0.1 eV of the edge.", "In reality an actinide's 5f bands are much changed by spin–orbit coupling and by correlation, which are left out, so the figures for any edge that is made of them are only a rough guide.", "The remaining notes are on the crystal's structure and ground state.", "r²SCAN+rVV10 puts Cu's and Ag's filled d levels too high, so such a compound's gap is typically 0.6 to 1.1 eV too narrow, and can close."], "structure": {"cell": {"a": 16.289, "b": 4.507, "c": 8.445, "beta": 110.47}, "sites": [["K", "4i", 0.1345, 0, 0.5722], ["Ag", "4i", 0.3143, 0, 0.007], ["Th", "2a", 0, 0, 0], ["Te", "4i", 0.2012, 0, 0.2083], ["Te", "4i", 0.4859, 0, 0.2498]], "relaxed_in": "r²SCAN+rVV10", "starting_structure": "a calculated one from the Alexandria database"}, "values": {"electron_mass_mₑ": 0.61, "electron_masses_by_direction_mₑ": {"along b": 0.43, "at 2° from c": 0.46, "at 2° from the normal to the bc plane": 2.6}, "electron_density_of_states_mass_mₑ": 0.72, "effective_density_of_conduction_states_at_300_K_per_cm3": 1.5e+19, "conduction_bottom_at": "Γ", "distance_to_the_next_conduction_band_eV": 0.98, "hole_mass_mₑ": 0.62, "hole_masses_by_direction_mₑ": {"along b": 0.25, "along a": 1.6, "normal to the ab plane": 5.9}, "hole_density_of_states_mass_mₑ": 1.1, "effective_density_of_valence_states_at_300_K_per_cm3": 3e+19, "valence_top_at": "Γ", "distance_to_the_next_valence_band_eV": 0.4}, "ground_state": {"method": "r²SCAN+rVV10", "program": "dft", "energy_above_hull_meV_per_atom": 0, "magnetic_order": "none"}, "run_times": {"this_property": ["r²SCAN+rVV10 single point with band energies, 6 runs (9 atoms, 80 k-points): from 11 s (bands at 58 k-points) to 26 s (bands at 249 k-points) on 16 vCPUs, summing to 1.7 min.", "BoltzTraP2, band interpolation and Boltzmann transport (9 atoms, 3 bands, 677 irreducible k-points): 24 s on 4 vCPUs (AMD EPYC).", "Together these used 29 vCPU-minutes."]}}